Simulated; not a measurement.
{"formula": "Ba4SnBi", "space_group": "I4_1/amd", "property": "orbital make-up of the electronic states", "method": {"name": "r²SCAN, with Löwdin's projections of the states", "program": "our DFT code", "known_error": "In our tests on 61 crystals, our DFT code and VASP agreed within 0.05 eV on a centre and 1 point on a share nine times in ten, but another choice of orbitals often changes a share by 10 to 60% of itself, and typically moves a centre by 0.1 eV, or by 0.3 for an early metal's d and 0.7 for a metal's p."}, "notes": ["Our DFT code projects the states on free atoms' orbitals, made orthogonal by Löwdin's method, and our own script averages over energy, so counts and shares are approximate.", "A shell's centre is the mean energy of the middle 80% of its filled states, over all its element's atoms, and its marks are the means around their 10% and 90% points. Its count includes its share of the bonds, so a formally empty shell has one too.", "Energies are from the Fermi level, and states are counted down to −17 eV. A shell may have gaps between its marks, so its centre is a mean and needn't be a level. Weight in a distant band can pull a mark far out, and the centre too.", "Densities of states are of both spins, and are converged to about 5%, except beside narrow peaks and in dips. Those at the Fermi level are averaged over about 0.1 eV, so beside a steep edge they take in its tail.", "The rest of the states lies in shells that aren't named, such as most elements' outer s, or in no orbital, as between the atoms. Most metals' empty p shells aren't projected on, so their neighbours' counts and shares take in part of that weight.", "The empty d shell of Ba is projected on for the shares, and not for the counts.", "The d shell of Ba is wide enough to take in part of the neighbours' states, so its weight at the Fermi level can be too high.", "These states are calculated without spin–orbit coupling, which would split Ba 5p, Bi 6p and Sn 5p."], "caution": "The crystal's structure or ground state is in some doubt; see the notes after the results.", "structure": {"origin_choice": 2, "cell": {"a": 8.401, "c": 16.807}, "sites": [["Ba", "16f", 0.2441, 0, 0], ["Sn", "4a", 0, 0.75, 0.125], ["Bi", "4b", 0, 0.25, 0.375]], "relaxed_in": "r²SCAN", "starting_structure": "a calculated one from the Alexandria database"}, "values": {"filled_shells": {"Ba 5p": {"electrons_per_atom": 6.0, "centre_eV": -14.77, "lower_mark_eV": -15.0, "upper_mark_eV": -14.5}, "Sn 5s": {"electrons_per_atom": 1.7, "centre_eV": -6.66, "lower_mark_eV": -6.8, "upper_mark_eV": -6.5}, "Sn 5p": {"electrons_per_atom": 4.4, "centre_eV": -1.25, "lower_mark_eV": -2.2, "upper_mark_eV": -0.9}, "Bi 6s": {"electrons_per_atom": 1.8, "centre_eV": -10.63, "lower_mark_eV": -10.9, "upper_mark_eV": -10.6}, "Bi 6p": {"electrons_per_atom": 4.9, "centre_eV": -2.21, "lower_mark_eV": -2.6, "upper_mark_eV": -1.5}}, "states_at_the_fermi_level_per_eV_per_atom": 0.32, "mean_states_per_eV_per_atom_in_ranges_from_the_fermi_level": {"−1.5 to 0 eV": 0.69, "−0.3 to 0 eV": 0.25, "0 to 0.3 eV": 0.6, "0 to 1.5 eV": 1.07}, "shares_at_the_fermi_level_percent": {"Ba 5d": 81, "Sn 5p": 4, "Bi 6p": 2, "Sn 5s": 2, "Bi 6s": 1, "the rest": 11}, "states_at_the_fermi_level_per_eV_per_atom_of_its_element": {"Ba 5d": 0.39, "Sn 5s": 0.03, "Sn 5p": 0.079, "Bi 6s": 0.025, "Bi 6p": 0.035}}, "ground_state": {"method": "r²SCAN", "program": "our DFT code", "energy_above_hull_meV_per_atom": 31, "magnetic_order": "ferromagnetic"}, "notes_on_the_results": {"notes": ["Within 1.5 eV of the Fermi level the density of states, per eV and atom and averaged over about 0.1 eV, is highest (1.83) at +1.25 eV. Within 1.5 eV of the Fermi level it is lowest (0.12) at −0.65 eV.", "The remaining notes are on the crystal's structure and ground state.", "DFT often gives a metal weak moments that the real one lacks, so this one's may not be real."]}, "run_times": {"this_property": ["Our DFT code, r²SCAN single point with density of states, 2 runs (12 atoms, 5×5×5 k-mesh, 9×9×9 k-mesh for the density of states, spin-polarised): 83 s to 1.8 min each on 16 vCPUs (AMD EPYC).", "Of these, the runs added for the analysis of the shells (methods run: r²SCAN) used 29 vCPU-minutes.", "Of these, the runs added for the analysis of the Fermi level (methods run: r²SCAN) used 22 vCPU-minutes.", "A calculation may also rest on runs that weren't added for it."]}}